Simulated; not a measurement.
{"formula": "Cs3Ca2NpSe6", "space_group": "C2/m", "property": "band gap", "method": {"name": "HSE06, without phonons or spin–orbit coupling", "program": "dft", "known_error": "We have no test on such magnets, and in our tests on four magnetic dioxides of actinides HSE06 missed the measured gap by 0.3 eV on average."}, "notes": ["Whether the gap is direct is judged in the zone of the magnetic cell, which is twice as large as the crystal's primitive cell and folds its bands.", "HSE06 with spin–orbit coupling isn't set up here for magnets.", "Spin–orbit coupling, which is left out, splits a partly filled f shell, and may change this gap markedly.", "The remaining notes are on the crystal's structure and ground state.", "A partly filled 5f shell has several states in r²SCAN, and a calculation can end in one that is up to 0.1 eV per atom above the lowest, with another gap and another ranking of the magnetic orders.", "The ground state's moments on neptunium are the spins alone, without the orbital moments that spin–orbit coupling brings. The real moments on neptunium, and their order, may be quite different, or they may vanish.", "r²SCAN puts the filled 5f levels of neptunium too high and the empty ones too low, so the real gap may be much wider than r²SCAN's.", "r²SCAN+rVV10 can choose the wrong magnetic order, or give one to a crystal that really has none."], "caution": "Some of these results are doubtful; see the notes after them.", "values": {"band_gap_eV": 1.49, "gap_type": "indirect", "least_direct_gap_eV": 1.57, "band_gap_with_spin_orbit_eV": null}, "structure": {"cell": {"a": 7.378, "b": 12.761, "c": 8.66, "beta": 106.39}, "sites": [["Cs", "2a", 0, 0, 0], ["Cs", "4g", 0, 0.3255, 0], ["Ca", "4h", 0, 0.1658, 0.5], ["Np", "2d", 0, 0.5, 0.5], ["Se", "4i", 0.2523, 0, 0.6908], ["Se", "8j", 0.2182, 0.3439, 0.6864]], "relaxed_in": "r²SCAN+rVV10", "starting_structure": "a calculated one from the Alexandria database"}, "ground_state": {"method": "r²SCAN+rVV10", "program": "dft", "energy_above_hull_meV_per_atom": 37, "band_gap_eV": 0.73, "magnetic_order": "antiferromagnetic"}, "notes_on_the_results": {"notes": ["HSE06's state is the lower of two that were found with the d or f orbitals filled differently, by 1 meV per atom."]}, "run_times": {"this_property": ["HSE06 single point with band energies, 2 runs (24 atoms, 12 k-points, bands at 6 k-points, spin-polarised): 17 to 42 min each on 32 vCPUs.", "PBEsol+U single point, 2 runs (24 atoms, 4 k-points, spin-polarised): 71 to 77 s each on 4 vCPUs (Intel Xeon).", "PBEsol+U search for the lowest filling of the orbitals (24 atoms, 4 k-points, spin-polarised, light settings): 11 min on 4 vCPUs (Intel Xeon).", "Together these used 32 vCPU-hours."]}}